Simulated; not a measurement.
{"formula": "KNp(AsO4)2", "space_group": "C2/m", "property": "electric field gradients and quadrupole couplings", "method": {"name": "r²SCAN+U (U = 1 eV on Np)", "program": "dft", "known_error": "In our tests on 74 crystals, none a known magnet or with a U, 83 quadrupole couplings lay typically 10% from the measured ones, but small ones can be far off, and in four salts with nearly degenerate d orbitals Fe's Mössbauer splittings were mostly 1.6 to 3 times too large."}, "notes": ["The gradients are for atoms at rest. Vzz is the tensor's principal value of largest size. A coupling is the size of eQVzz/h, for the isotope's tabulated quadrupole moment Q (Stone, IAEA, INDC(NDS)-0833, 2021). A site's number counts its element's sites in the structure's order.", "Spin–orbit coupling is left out, which can move the gradients at and beside Np. In our tests it moved some heavy elements' by next to nothing, and Bi's in Bi₂Se₃ by over half.", "The gradients are those of the magnetic state, whose order, uneven filling of the orbitals or slight distortion can give a site a gradient or an asymmetry that the structure's symmetry forbids. Where it makes a site's atoms differ, the largest is given. An NQR line leaves out the hyperfine field of that order, which would split it.", "The remaining notes are on the crystal's structure and ground state.", "The ground state's moments on neptunium are the spins alone, without the orbital moments that spin–orbit coupling brings. The real moments on neptunium, and their order, may be quite different, or they may vanish.", "With spin–orbit coupling a gap in r²SCAN+U is usually too narrow, so it needn't be nearer the real one than the gap without.", "r²SCAN+U can choose the wrong magnetic order, or give one to a crystal that really has none."], "caution": "The crystal's structure or ground state is in some doubt; see the notes after the results.", "values": {"sites": {"K": {"Vzz_1e21_V_per_m2": -2.0, "asymmetry": 0.07, "isotope": "39K", "quadrupole_coupling_size_MHz": 2.91, "highest_NQR_line_MHz": 1.46}, "Np": {"Vzz_1e21_V_per_m2": null}, "As": {"Vzz_1e21_V_per_m2": -13.2, "asymmetry": 0.62, "Vzz_axis": "towards a neighbouring O", "isotope": "75As", "quadrupole_coupling_size_MHz": 99.6, "highest_NQR_line_MHz": 52.9}, "O1": {"Vzz_1e21_V_per_m2": 11.0, "asymmetry": 0.2, "isotope": "17O", "quadrupole_coupling_size_MHz": 6.79, "highest_NQR_line_MHz": 2.02}, "O2": {"Vzz_1e21_V_per_m2": 14.8, "asymmetry": 0.1, "isotope": "17O", "quadrupole_coupling_size_MHz": 9.15, "highest_NQR_line_MHz": 2.74}, "O3": {"Vzz_1e21_V_per_m2": 11.8, "asymmetry": 0.08, "isotope": "17O", "quadrupole_coupling_size_MHz": 7.31, "highest_NQR_line_MHz": 2.19}}}, "structure": {"cell": {"a": 8.779, "b": 5.764, "c": 8.171, "beta": 94.49}, "sites": [["K", "2a", 0, 0, 0], ["Np", "2c", 0, 0, 0.5], ["As", "4i", 0.3696, 0, 0.7266], ["O", "4i", 0.2324, 0, 0.5597], ["O", "4i", 0.3013, 0, 0.9056], ["O", "8j", 0.0233, 0.2615, 0.3107]], "relaxed_in": "r²SCAN+U (U = 1 eV on Np)", "starting_structure": "a calculated one from the Alexandria database"}, "ground_state": {"method": "r²SCAN+U", "program": "dft", "energy_above_hull_meV_per_atom": 17, "magnetic_order": "ferromagnetic", "kind_of_order_is_decided_in_this_method": false}, "notes_on_the_results": {"notes": ["In 10²¹ V/m², Vzz comes out as +14.2 (asymmetry 0.38) at Np. That isn't given as a value, since the f shell may be partly filled, and this calculation can't be relied on for which of its orbitals are filled.", "By Löwdin's projections, As's p orbital along the axis of Vzz holds 0.65 electrons, and the two across it 0.67 each on average. These counts move charge from anions to cations, so they compare only between sites with like neighbours, and to about 0.03 electron. In our tests an imbalance of under 0.2 electron followed the gradient poorly.", "The remaining notes are on the crystal's structure and ground state.", "The crystal's relaxation moved far from the starting structure.", "The crystal's relaxation began in space group P-3m1 with 12 atoms in the primitive cell, and didn't keep that symmetry.", "The magnetic order is undecided, since the lowest states are too close to rank with confidence.", "The electrons with a U may settle in several states, and this is the lowest that a search found in this cell. An order of f orbitals can distort a crystal far more here than it really does."]}, "run_times": {"this_property": ["r²SCAN+U single point with electric field gradients (12 atoms, 196 k-points, spin-polarised): 30 s on 16 vCPUs (Intel Xeon).", "r²SCAN+U single point (12 atoms, 196 k-points, spin-polarised): 39 s on 16 vCPUs (Intel Xeon).", "Together these used 18 vCPU-minutes."]}}